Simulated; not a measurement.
{"formula": "Cu2CdSnS4", "space_group": "I-42m", "property": "Raman spectrum", "method": {"name": "harmonic modes at Γ, from force constants, Born charges and Raman tensors by perturbation theory in r²SCAN, with Placzek's formula for a powder's areas at 532 nm and 300 K, off resonance", "program": "The DFT code, with our own scripts for the modes, their symmetries and their areas", "known_error": "In our tests on 40 insulators, half of 110 measured Raman lines were met within 1.4%, and nine in ten within 7%."}, "notes": ["Strongest means of largest area. Widths aren't calculated, and a narrow line may stand taller.", "Stability away from Γ wasn't calculated.", "The values leave out spin–orbit coupling.", "The remaining notes are on the crystal's structure and ground state.", "The ground state's two gaps alone don't show whether spin–orbit coupling has inverted the bands.", "r²SCAN puts Cu's and Ag's filled d levels too high, so such a compound's gap is typically 0.6 to 1.1 eV too narrow, and can close."], "caution": "Some of these results are doubtful; see the notes after them.", "structure": {"cell": {"a": 5.583, "c": 10.879}, "sites": [["Cu", "4d", 0, 0.5, 0.25], ["Cd", "2a", 0, 0, 0], ["Sn", "2b", 0, 0, 0.5], ["S", "8i", 0.2415, 0.2415, 0.3603]], "relaxed_in": "r²SCAN", "starting_structure": "a calculated one from the Materials Project"}, "values": {"lines_allowed_by_symmetry": 14, "strongest_line_cm-1": null, "strongest_line_percent_of_area": null, "strongest_line_efficiency_1e-9_per_cm_per_sr": null, "total_efficiency_1e-9_per_cm_per_sr": null, "lines": [{"frequency_cm-1": 61, "symmetry": "E", "area_percent_of_strongest": null, "kinetic_energy_and_motion": "Cu 45%, Cd 37%, S 15%"}, {"frequency_cm-1": 223, "symmetry": "E", "area_percent_of_strongest": null, "kinetic_energy_and_motion": "S 74%, Cu 21%; stretches Cu–S"}, {"frequency_cm-1": 263, "symmetry": "B2", "area_percent_of_strongest": null, "kinetic_energy_and_motion": "S 73%"}, {"frequency_cm-1": 283, "symmetry": "A1", "area_percent_of_strongest": null, "kinetic_energy_and_motion": "S 100%"}, {"frequency_cm-1": 313, "symmetry": "A1", "area_percent_of_strongest": null, "kinetic_energy_and_motion": "S 100%; stretches Sn–S"}, {"frequency_cm-1": 328, "symmetry": "E", "area_percent_of_strongest": null, "kinetic_energy_and_motion": "S 83%, Sn 16%; stretches Sn–S"}, {"frequency_cm-1": 346, "symmetry": "B2", "area_percent_of_strongest": null, "kinetic_energy_and_motion": "S 84%, Sn 15%; stretches Sn–S"}], "other_lines_cm-1": [74, 75, 93, 135, 141, 266, 275], "optical_modes_by_where_symmetry_allows_them": {"Raman": "2A1 + 2B1", "Raman and infrared": "4B2 + 6E", "neither Raman nor infrared": "A2"}, "mean_electronic_permittivity": null}, "ground_state": {"method": "r²SCAN", "program": "dft", "energy_above_hull_meV_per_atom": 6, "magnetic_order": "none"}, "notes_on_the_results": {"notes": ["Of the 14 lines, 7 are described in full.", "In r²SCAN the crystal has almost no gap, so any laser would be in resonance.", "In r²SCAN the least direct gap is only 0.29 eV, which is too small for us to rely on the response to a field.", "In r²SCAN the least direct gap is only 0.29 eV, which is too small for us to rely on a response of third order. So the lines' areas, the permittivity and any longitudinal frequency are unsettled, and nothing that rests on them counts as a value.", "By the unsettled areas, the line of largest area, at 313 cm⁻¹ and of symmetry A1, has an efficiency of 168497 × 10⁻⁹ per cm and steradian, and 75% of the area of all the transverse lines. Together, they have 224970 in the same unit.", "With a least direct gap of only 0.29 eV in r²SCAN, the Raman strengths are rough, and in our test a gap of 1.2 eV gave ZnO the wrong strongest line. They grow fast as a gap narrows, so any error in the gap shows in them, and a laser of 2.33 eV that is near the real gap, or above it, gives other strengths, by resonance.", "Polar modes are given at their transverse frequencies, with only the Raman area that is scattered near those. Their longitudinal and oblique waves scatter at other frequencies, up to 353 cm⁻¹, and are left out of the lines, the total and the shares."]}, "run_times": {"this_property": ["r²SCAN DFPT Γ-point phonons with their ground state (8 atoms, 245 k-points): 6.8 min on 16 vCPUs (Intel Xeon).", "r²SCAN DFPT Γ-point phonons, permittivity and Born charges with their ground state (8 atoms, 245 k-points): 18 min on 16 vCPUs (AMD EPYC).", "r²SCAN DFPT permittivity and Born charges with their ground state (8 atoms, 972 k-points, 8,064-point k-mesh for the field's response in a reduced basis): 14 min on 32 vCPUs (AMD EPYC).", "r²SCAN DFPT Raman tensors and χ⁽²⁾ with their ground state (8 atoms, 4×4×4 k-mesh, 1,200-point k-mesh for the field's response in a reduced basis): 46 min on 16 vCPUs (AMD EPYC).", "Together these used 26 vCPU-hours."]}}